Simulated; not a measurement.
{"material": "PdZn on β-Ga₂O₃(010)", "family": "contacts to zinc oxide and gallium oxide", "design": {"semiconductor": "beta-Ga2O3", "face": "(010)", "contact": "PdZn"}, "name": "PdZn on β-Ga₂O₃(010)", "semiconductor": "beta-Ga2O3", "semiconductor_face": "(010)", "contact": "PdZn", "contact_structure": "relaxed from COD 1538775", "contact_space_group": "P4/mmm", "spin": "none, so any magnetic order is left out", "terminating_element": null, "segregated_element": null, "method": "Periodic cells of alternating semiconductor and contact, each with two interfaces and its own orientation of the contact, which takes the strain. The learned potential PET-MAD chose each cell's endings and arrangement. The DFT code then relaxed all but the semiconductor's middle in r²SCAN (PAW, 480 eV). A barrier joins r²SCAN's Fermi level to the bulk's HSE06 band edges through the electrostatic potential in that middle. It and the interface energy are means of the cell's two interfaces. The interface energy is against the bulk semiconductor and the strained contact, whose strain energy is the learned potential's, at the chemical potentials given, which are in the middle of any range that is left free, and against the pure element for any added atoms. That with no reservoir has each cell at the potentials that favour it least, of those that the two crystals allow. A relaxation has settled once its forces are under 0.12 eV/Å and the next step promises under 0.03 eV, or once they are under 0.35 eV/Å and two steps have gained under 0.03 eV.", "check_against_measurements": {"summary": "This method failed its comparison with measurements on such contacts. Against published electron barriers of 28 contacts on ZnO and β-Ga₂O₃, it was 0.57 eV off (root mean square), and 0.28 eV too low on average. The difference between two contacts was 0.75 eV off, which is worse than the 0.25 eV of predicting none, as it makes barriers vary with the metal far more than measured ones do. Compounds and interface energies are unchecked. That comparison came before the search was made to favour stoichiometric faces, and a rerun of most of its cases was still worse than predicting none. The calculated gaps of ZnO and β-Ga₂O₃ are only 2.50 and 4.19 eV, against a measured 3.35 (as quoted in Allen's thesis, University of Canterbury, 2008) and 4.88 (as quoted by Mock et al., Physical Review B 96, 245205, 2017), so hole barriers are probably too low. So these values are this method's, and aren't known to be a real contact's.", "properties": {}}, "notes": ["with one cell, the barrier is that of the arrangement found, and another search could give a different one", "every interface is clean and at 0 K; the search lets the outer 3 to 4 Å of each crystal mix, which for a reactive metal can take up most or all of the contact, as that may be only 11 Å thick", "the search is short and can miss the lowest arrangement, and the barriers have no image lowering or band bending", "the k-mesh is shifted to leave out the zone's centre, so states at a band's very edge aren't sampled; a negative barrier means that the Fermi level lies in the band, and its size is rough", "in choosing the cells, any more or less O than a stoichiometric face has was priced at whichever end of the semiconductor's range of chemical potentials favours it least"], "caution": "Some of these results are doubtful; see the notes after them.", "electron_barrier_eV": 0.54, "hole_barrier_eV": 3.65, "hse06_band_gap_eV": 4.19, "interface_energy_J_per_m2": 1.82, "interface_energy_with_no_reservoir_J_per_m2": 2.24, "values_are": "means over the cells", "cells_without_a_result": 0, "barrier_standard_error_eV": 0.27, "barrier_standard_error_is": "from the 0.27 eV by which such a contact's cells usually scatter", "chemical_potentials_against_the_elements_eV": {"Ga": -2.61, "O": -1.74, "Pd": -0.6, "Zn": -0.6}, "cells": [{"contact_face": "(001)", "contact_strains_percent": [3.2, 0.7], "area_angstrom2": 69.1, "formula": "Ga68O102Pd33Zn39", "electron_barrier_eV": 0.54, "hole_barrier_eV": 3.65, "interface_energy_J_per_m2": 1.82, "k_mesh": [6, 2, 1], "largest_force_eV_per_angstrom": 0.029, "relaxation_settled": true, "thickest_mixed_layer_angstrom": 0.0, "contact_atoms": 72, "contact_atoms_over_3.6_angstrom_from_the_semiconductors": 54, "structure_from_the_learned_potential": {"lattice_angstrom": [[5.808, 0.0, 0.0], [2.884, 11.902, 0.0], [0.015, 0.001, 41.313]], "species": ["Zn", "Zn", "Zn", "Zn", "Zn", "Zn", "Zn", "Zn", "Pd", "Pd", "Pd", "Pd", "Pd", "Pd", "Pd", "Pd", "Zn", "Zn", "Zn", "Zn", "Zn", "Zn", "Zn", "Zn", "O", "Ga", "Ga", "O", "O", "O", "O", "O", "Ga", "Ga", "O", "O", "Ga", "Ga", "Ga", "Ga", "O", "O", "O", "O", "O", "O", "Ga", "Ga", "O", "O", "O", "O", "Ga", "Ga", "O", "O", "O", "O", "Ga", "Ga", "Ga", "Ga", "O", "O", "Ga", "Ga", "Ga", "Ga", "O", "O", "O", "O", "O", "O", "Ga", "Ga", "Ga", "Ga", "O", "O", "O", "O", "O", "O", "Ga", "Ga", "Ga", "Ga", "O", "O", "O", "O", "O", "O", "Ga", "Ga", "Ga", "Ga", "O", "O", "O", "O", "O", "O", "Ga", "Ga", "Ga", "Ga", "O", "O", "O", "O", "O", "O", "Ga", "Ga", "Ga", "Ga", "O", "O", "O", "O", "O", "O", "Ga", "Ga", "Ga", "Ga", "O", "O", "O", "O", "O", "O", "Ga", "Ga", "Ga", "Ga", "O", "O", "O", "O", "O", "O", "Ga", "Ga", "Ga", "Ga", "O", "O", "O", "O", "O", "O", "O", "O", "Ga", "Ga", "Ga", "Ga", "O", "O", "O", "O", "Ga", "Ga", "O", "O", "O", "O", "Ga", "Ga", "O", "O", "O", "O", "O", "O", "Ga", "Ga", "Ga", "Ga", "O", "O", "Ga", "Ga", "O", "O", "O", "O", "Ga", "Ga", "O", "O", "Zn", "Zn", "Zn", "Zn", "Pd", "Zn", "Zn", "Zn", "Pd", "Pd", "Pd", "Pd", "Pd", "Pd", "Pd", "Pd", "Zn", "Zn", "Zn", "Zn", "Zn", "Zn", "Zn", "Zn", "Pd", "Pd", "Pd", "Pd", "Pd", "Pd", "Pd", "Pd", "Zn", "Zn", "Zn", "Zn", "Zn", "Zn", "Zn", "Zn", "Pd", "Pd", "Pd", "Pd", "Pd", "Pd", "Pd", "Pd"], "cartesian_positions_angstrom": [[5.8, 0.001, -17.541], [2.908, 8.875, -17.439], [5.771, 3.026, -17.434], [2.898, -0.0, -17.503], [5.761, 8.885, -17.427], [2.916, 3.016, -17.423], [2.914, 5.942, -17.29], [5.764, 5.955, -17.29], [7.257, 10.405, -15.964], [1.421, 1.49, -15.959], [4.307, 10.408, -15.879], [4.37, 1.493, -15.877], [7.254, 7.461, -15.698], [1.426, 4.436, -15.694], [4.325, 7.49, -15.63], [4.352, 4.409, -15.624], [5.842, 9.066, -14.32], [8.68, 11.896, -14.337], [5.784, 11.896, -14.327], [2.833, 2.826, -14.314], [5.803, 5.899, -14.16], [2.874, 6.0, -14.161], [2.786, 9.024, -14.074], [5.89, 2.873, -14.074], [5.797, 9.584, -12.36], [4.372, 10.935, -12.386], [4.31, 0.962, -12.381], [2.881, 2.315, -12.351], [5.812, 2.098, -12.232], [2.869, 9.798, -12.229], [2.892, 5.876, -12.198], [5.805, 6.031, -12.197], [2.998, 4.08, -11.805], [5.686, 7.825, -11.803], [4.38, 11.887, -10.771], [4.309, 0.012, -10.765], [1.208, 1.892, -10.732], [7.483, 10.008, -10.724], [5.814, 4.964, -10.669], [2.873, 6.937, -10.667], [1.514, 3.883, -10.638], [7.172, 8.02, -10.636], [4.26, 4.027, -10.479], [4.426, 7.876, -10.476], [2.744, 2.064, -9.213], [5.946, 9.835, -9.215], [4.308, 1.041, -9.203], [4.383, 10.861, -9.207], [5.927, 1.913, -9.169], [2.765, 9.986, -9.164], [2.821, 5.954, -9.111], [5.871, 5.945, -9.112], [2.994, 4.022, -8.972], [5.694, 7.876, -8.972], [4.295, 0.056, -7.648], [4.4, 11.845, -7.65], [7.124, 8.042, -7.613], [1.566, 3.856, -7.612], [2.878, 7.022, -7.593], [5.812, 4.877, -7.593], [1.332, 1.853, -7.617], [7.357, 10.047, -7.614], [4.218, 3.975, -7.54], [4.472, 7.925, -7.54], [4.347, 10.837, -6.089], [4.344, 1.066, -6.087], [2.979, 4.049, -6.026], [5.711, 7.851, -6.027], [2.733, 9.961, -6.101], [5.958, 1.941, -6.102], [5.931, 9.844, -6.111], [2.76, 2.057, -6.11], [2.835, 5.986, -6.084], [5.86, 5.915, -6.086], [5.802, 4.873, -4.557], [2.89, 7.029, -4.557], [7.328, 10.013, -4.557], [1.364, 1.888, -4.557], [4.192, 3.996, -4.557], [4.5, 7.906, -4.557], [1.58, 3.888, -4.557], [7.111, 8.013, -4.557], [4.309, 0.045, -4.557], [4.382, 11.857, -4.557], [4.339, 10.824, -3.038], [4.352, 1.078, -3.038], [2.982, 4.062, -3.038], [5.709, 7.839, -3.038], [2.729, 9.947, -3.038], [5.962, 1.955, -3.038], [5.926, 9.839, -3.038], [2.766, 2.062, -3.038], [2.847, 5.996, -3.038], [5.844, 5.906, -3.038], [5.802, 4.873, -1.519], [2.89, 7.029, -1.519], [7.328, 10.013, -1.519], [1.364, 1.888, -1.519], [4.192, 3.996, -1.519], [4.5, 7.906, -1.519], [1.58, 3.888, -1.519], [7.111, 8.013, -1.519], [4.309, 0.045, -1.519], [4.382, 11.857, -1.519], [4.339, 10.824, 0.0], [4.352, 1.078, 0.0], [2.982, 4.062, 0.0], [5.709, 7.839, 0.0], [2.729, 9.947, 0.0], [5.962, 1.955, 0.0], [5.926, 9.839, 0.0], [2.766, 2.062, 0.0], [2.847, 5.996, 0.0], [5.844, 5.906, 0.0], [5.802, 4.873, 1.519], [2.89, 7.029, 1.519], [7.328, 10.013, 1.519], [1.364, 1.888, 1.519], [4.192, 3.996, 1.519], [4.5, 7.906, 1.519], [1.58, 3.888, 1.519], [7.111, 8.013, 1.519], [4.309, 0.045, 1.519], [4.382, 11.857, 1.519], [4.339, 10.824, 3.038], [4.352, 1.078, 3.038], [2.982, 4.062, 3.038], [5.709, 7.839, 3.038], [2.729, 9.947, 3.038], [5.962, 1.955, 3.038], [5.926, 9.839, 3.038], [2.766, 2.062, 3.038], [2.847, 5.996, 3.038], [5.844, 5.906, 3.038], [5.802, 4.873, 4.557], [2.89, 7.029, 4.557], [7.328, 10.013, 4.557], [1.364, 1.888, 4.557], [4.192, 3.996, 4.557], [4.5, 7.906, 4.557], [1.58, 3.888, 4.557], [7.111, 8.013, 4.557], [4.309, 0.045, 4.557], [4.382, 11.857, 4.557], [4.349, 10.838, 6.09], [4.342, 1.064, 6.09], [2.979, 4.052, 6.029], [5.713, 7.85, 6.028], [2.734, 9.964, 6.098], [5.956, 1.94, 6.097], [5.933, 9.847, 6.11], [2.758, 2.055, 6.111], [2.836, 5.989, 6.087], [5.86, 5.913, 6.086], [4.478, 7.929, 7.54], [4.213, 3.974, 7.542], [7.358, 10.051, 7.609], [1.332, 1.853, 7.607], [5.81, 4.874, 7.594], [2.881, 7.029, 7.594], [1.566, 3.854, 7.611], [7.125, 8.048, 7.612], [4.404, 11.844, 7.653], [4.293, 0.06, 7.655], [5.7, 7.867, 8.976], [2.991, 4.037, 8.978], [5.875, 5.938, 9.11], [2.82, 5.967, 9.112], [2.76, 9.993, 9.155], [5.932, 1.911, 9.155], [4.38, 10.864, 9.214], [4.312, 1.041, 9.216], [5.946, 9.842, 9.222], [2.747, 2.062, 9.225], [4.417, 7.868, 10.464], [4.274, 4.038, 10.467], [1.554, 3.9, 10.618], [7.137, 8.007, 10.621], [7.46, 10.003, 10.7], [5.833, 4.961, 10.674], [2.858, 6.946, 10.676], [1.236, 1.902, 10.699], [4.316, 0.018, 10.787], [4.379, 11.887, 10.786], [5.658, 7.837, 11.807], [3.03, 4.072, 11.808], [5.84, 2.219, 12.157], [2.856, 9.689, 12.159], [5.802, 6.04, 12.198], [2.894, 5.868, 12.2], [4.422, 0.986, 12.394], [4.276, 10.924, 12.396], [2.951, 2.316, 12.385], [5.742, 9.59, 12.387], [5.94, 2.761, 14.09], [2.764, 9.146, 14.093], [5.818, 5.897, 14.154], [2.892, 6.018, 14.156], [8.69, 11.904, 14.206], [2.88, 2.801, 14.342], [5.826, 9.106, 14.343], [5.793, 11.903, 14.406], [4.375, 4.423, 15.636], [4.335, 7.486, 15.642], [1.445, 4.436, 15.675], [7.263, 7.474, 15.681], [4.327, 10.393, 15.979], [4.374, 1.513, 15.98], [1.456, 1.512, 16.033], [7.246, 10.393, 16.038], [5.789, 5.962, 17.305], [2.918, 5.945, 17.305], [2.924, 3.06, 17.454], [5.78, 8.849, 17.461], [5.797, 3.069, 17.46], [2.909, 8.839, 17.466], [5.814, 0.002, 17.556], [5.793, 11.903, 17.553], [1.454, 4.523, 19.012], [4.356, 4.524, 19.044], [4.35, 7.377, 19.046], [4.344, 10.358, 19.116], [1.457, 1.546, 19.098], [7.252, 7.38, 19.012], [7.249, 10.36, 19.103], [4.362, 1.548, 19.111], [5.822, 3.064, 20.672], [2.894, 3.066, 20.67], [2.882, 5.953, 20.687], [2.884, 8.838, 20.674], [8.698, 11.905, 20.658], [5.824, 5.949, 20.687], [5.81, 8.836, 20.672], [5.794, 11.905, 20.655], [1.454, 4.506, 22.356], [4.355, 4.508, 22.308], [4.352, 7.39, 22.31], [4.349, 10.376, 22.209], [1.461, 1.531, 22.233], [7.252, 7.393, 22.356], [7.246, 10.373, 22.231], [4.358, 1.529, 22.208]]}, "structure_relaxed_in_r2scan": {"lattice_angstrom": [[5.808, 0.0, 0.0], [2.884, 11.902, 0.0], [0.011, 0.0, 41.314]], "species": ["Zn", "Zn", "Zn", "Zn", "Zn", "Zn", "Zn", "Zn", "Pd", "Pd", "Pd", "Pd", "Pd", "Pd", "Pd", "Pd", "Zn", "Zn", "Zn", "Zn", "Zn", "Zn", "Zn", "Zn", "O", "Ga", "Ga", "O", "O", "O", "O", "O", "Ga", "Ga", "O", "O", "Ga", "Ga", "Ga", "Ga", "O", "O", "O", "O", "O", "O", "Ga", "Ga", "O", "O", "O", "O", "Ga", "Ga", "O", "O", "O", "O", "Ga", "Ga", "Ga", "Ga", "O", "O", "Ga", "Ga", "Ga", "Ga", "O", "O", "O", "O", "O", "O", "Ga", "Ga", "Ga", "Ga", "O", "O", "O", "O", "O", "O", "Ga", "Ga", "Ga", "Ga", "O", "O", "O", "O", "O", "O", "Ga", "Ga", "Ga", "Ga", "O", "O", "O", "O", "O", "O", "Ga", "Ga", "Ga", "Ga", "O", "O", "O", "O", "O", "O", "Ga", "Ga", "Ga", "Ga", "O", "O", "O", "O", "O", "O", "Ga", "Ga", "Ga", "Ga", "O", "O", "O", "O", "O", "O", "Ga", "Ga", "Ga", "Ga", "O", "O", "O", "O", "O", "O", "Ga", "Ga", "Ga", "Ga", "O", "O", "O", "O", "O", "O", "O", "O", "Ga", "Ga", "Ga", "Ga", "O", "O", "O", "O", "Ga", "Ga", "O", "O", "O", "O", "Ga", "Ga", "O", "O", "O", "O", "O", "O", "Ga", "Ga", "Ga", "Ga", "O", "O", "Ga", "Ga", "O", "O", "O", "O", "Ga", "Ga", "O", "O", "Zn", "Zn", "Zn", "Zn", "Pd", "Zn", "Zn", "Zn", "Pd", "Pd", "Pd", "Pd", "Pd", "Pd", "Pd", "Pd", "Zn", "Zn", "Zn", "Zn", "Zn", "Zn", "Zn", "Zn", "Pd", "Pd", "Pd", "Pd", "Pd", "Pd", "Pd", "Pd", "Zn", "Zn", "Zn", "Zn", "Zn", "Zn", "Zn", "Zn", "Pd", "Pd", "Pd", "Pd", "Pd", "Pd", "Pd", "Pd"], "cartesian_positions_angstrom": [[5.802, 0.001, -17.559], [2.906, 8.861, -17.418], [5.775, 3.041, -17.417], [2.898, 0.001, -17.528], [5.772, 8.864, -17.419], [2.908, 3.037, -17.418], [2.914, 5.947, -17.259], [5.766, 5.953, -17.259], [7.256, 10.422, -15.976], [1.424, 1.48, -15.974], [4.327, 10.406, -15.902], [4.353, 1.496, -15.901], [7.253, 7.463, -15.653], [1.428, 4.438, -15.651], [4.342, 7.489, -15.589], [4.339, 4.412, -15.587], [5.866, 9.101, -14.292], [8.685, 11.901, -14.376], [5.783, 11.902, -14.314], [2.816, 2.801, -14.289], [5.804, 5.893, -14.132], [2.876, 6.011, -14.131], [2.819, 9.054, -14.101], [5.862, 2.847, -14.1], [5.891, 9.628, -12.225], [4.433, 10.945, -12.362], [4.252, 0.954, -12.36], [2.794, 2.269, -12.219], [5.755, 2.1, -12.221], [2.929, 9.8, -12.221], [2.877, 5.88, -12.165], [5.809, 6.024, -12.165], [2.989, 4.078, -11.825], [5.699, 7.824, -11.821], [4.379, 11.901, -10.74], [4.307, -0.002, -10.738], [1.21, 1.904, -10.783], [7.478, 9.996, -10.779], [5.81, 4.959, -10.658], [2.878, 6.942, -10.656], [1.52, 3.89, -10.595], [7.168, 8.011, -10.593], [4.25, 4.026, -10.48], [4.438, 7.876, -10.477], [2.765, 2.066, -9.139], [5.925, 9.837, -9.138], [4.324, 1.042, -9.202], [4.365, 10.86, -9.202], [5.945, 1.912, -9.172], [2.745, 9.99, -9.17], [2.826, 5.955, -9.092], [5.863, 5.947, -9.094], [2.995, 4.02, -8.99], [5.696, 7.882, -8.989], [4.303, 0.056, -7.637], [4.388, 11.846, -7.636], [7.119, 8.033, -7.581], [1.572, 3.869, -7.583], [2.877, 7.015, -7.589], [5.813, 4.887, -7.59], [1.347, 1.858, -7.641], [7.344, 10.044, -7.639], [4.217, 3.99, -7.533], [4.474, 7.912, -7.531], [4.341, 10.835, -6.096], [4.35, 1.067, -6.096], [2.978, 4.044, -6.045], [5.714, 7.857, -6.045], [2.721, 9.97, -6.095], [5.971, 1.931, -6.096], [5.926, 9.848, -6.077], [2.765, 2.054, -6.077], [2.835, 5.984, -6.07], [5.856, 5.917, -6.07], [5.802, 4.873, -4.557], [2.89, 7.029, -4.557], [7.328, 10.013, -4.557], [1.364, 1.888, -4.557], [4.192, 3.996, -4.557], [4.5, 7.906, -4.557], [1.58, 3.888, -4.557], [7.111, 8.013, -4.557], [4.309, 0.045, -4.557], [4.382, 11.857, -4.557], [4.339, 10.824, -3.038], [4.352, 1.078, -3.038], [2.982, 4.062, -3.038], [5.709, 7.839, -3.038], [2.729, 9.947, -3.038], [5.962, 1.955, -3.038], [5.926, 9.839, -3.038], [2.766, 2.062, -3.038], [2.847, 5.996, -3.038], [5.844, 5.906, -3.038], [5.802, 4.873, -1.519], [2.89, 7.029, -1.519], [7.328, 10.013, -1.519], [1.364, 1.888, -1.519], [4.192, 3.996, -1.519], [4.5, 7.906, -1.519], [1.58, 3.888, -1.519], [7.111, 8.013, -1.519], [4.309, 0.045, -1.519], [4.382, 11.857, -1.519], [4.339, 10.824, 0.0], [4.352, 1.078, 0.0], [2.982, 4.062, 0.0], [5.709, 7.839, 0.0], [2.729, 9.947, 0.0], [5.962, 1.955, 0.0], [5.926, 9.839, 0.0], [2.766, 2.062, 0.0], [2.847, 5.996, 0.0], [5.844, 5.906, 0.0], [5.802, 4.873, 1.519], [2.89, 7.029, 1.519], [7.328, 10.013, 1.519], [1.364, 1.888, 1.519], [4.192, 3.996, 1.519], [4.5, 7.906, 1.519], [1.58, 3.888, 1.519], [7.111, 8.013, 1.519], [4.309, 0.045, 1.519], [4.382, 11.857, 1.519], [4.339, 10.824, 3.038], [4.352, 1.078, 3.038], [2.982, 4.062, 3.038], [5.709, 7.839, 3.038], [2.729, 9.947, 3.038], [5.962, 1.955, 3.038], [5.926, 9.839, 3.038], [2.766, 2.062, 3.038], [2.847, 5.996, 3.038], [5.844, 5.906, 3.038], [5.802, 4.873, 4.557], [2.89, 7.029, 4.557], [7.328, 10.013, 4.557], [1.364, 1.888, 4.557], [4.192, 3.996, 4.557], [4.5, 7.906, 4.557], [1.58, 3.888, 4.557], [7.111, 8.013, 4.557], [4.309, 0.045, 4.557], [4.382, 11.857, 4.557], [4.343, 10.836, 6.098], [4.349, 1.066, 6.098], [2.977, 4.047, 6.046], [5.715, 7.855, 6.046], [2.723, 9.972, 6.091], [5.969, 1.93, 6.091], [5.928, 9.849, 6.077], [2.764, 2.053, 6.078], [2.836, 5.988, 6.072], [5.856, 5.914, 6.072], [4.479, 7.914, 7.531], [4.214, 3.988, 7.531], [7.346, 10.046, 7.634], [1.346, 1.856, 7.633], [5.813, 4.881, 7.593], [2.88, 7.021, 7.593], [1.574, 3.865, 7.58], [7.119, 8.037, 7.58], [4.392, 11.844, 7.64], [4.3, 0.058, 7.64], [5.7, 7.869, 8.99], [2.993, 4.034, 8.99], [5.871, 5.936, 9.096], [2.822, 5.966, 9.097], [2.747, 9.989, 9.157], [5.946, 1.913, 9.157], [4.367, 10.861, 9.211], [4.326, 1.041, 9.211], [5.93, 9.838, 9.155], [2.763, 2.064, 9.156], [4.428, 7.861, 10.461], [4.266, 4.042, 10.46], [1.557, 3.901, 10.583], [7.138, 8.002, 10.583], [7.463, 9.992, 10.753], [5.832, 4.956, 10.672], [2.863, 6.946, 10.672], [1.232, 1.911, 10.751], [4.314, 0.0, 10.751], [4.381, 11.902, 10.751], [5.671, 7.833, 11.815], [3.024, 4.069, 11.815], [5.778, 2.232, 12.147], [2.919, 9.67, 12.147], [5.809, 6.034, 12.181], [2.886, 5.868, 12.181], [4.372, 0.966, 12.377], [4.324, 10.938, 12.377], [2.87, 2.285, 12.288], [5.827, 9.618, 12.287], [5.907, 2.744, 14.111], [2.793, 9.159, 14.111], [5.818, 5.89, 14.149], [2.882, 6.013, 14.149], [8.695, 11.903, 14.17], [2.85, 2.774, 14.318], [5.85, 9.13, 14.318], [5.792, 11.902, 14.378], [4.357, 4.409, 15.611], [4.343, 7.495, 15.61], [1.441, 4.426, 15.66], [7.259, 7.477, 15.66], [4.33, 10.395, 15.965], [4.37, 1.508, 15.966], [1.45, 1.497, 16.029], [7.25, 10.405, 16.03], [5.784, 5.956, 17.265], [2.917, 5.948, 17.265], [2.919, 3.028, 17.447], [5.781, 8.876, 17.448], [5.796, 3.043, 17.448], [2.905, 8.861, 17.448], [5.813, 0.0, 17.561], [5.792, 11.902, 17.56], [1.449, 4.528, 18.957], [4.352, 4.528, 18.98], [4.349, 7.374, 18.981], [4.343, 10.359, 19.124], [1.45, 1.54, 19.13], [7.252, 7.375, 18.958], [7.251, 10.363, 19.13], [4.358, 1.544, 19.123], [5.81, 3.105, 20.667], [2.895, 3.106, 20.661], [2.886, 5.949, 20.667], [2.892, 8.798, 20.668], [8.696, 11.903, 20.682], [5.816, 5.953, 20.667], [5.806, 8.797, 20.662], [5.793, 11.903, 20.677], [1.448, 4.524, 22.376], [4.353, 4.522, 22.342], [4.349, 7.379, 22.342], [4.35, 10.351, 22.227], [1.454, 1.555, 22.234], [7.254, 7.378, 22.376], [7.248, 10.348, 22.234], [4.352, 1.552, 22.227]]}}], "notes_on_the_results": {"notes": ["the search could add or remove atoms at the chemical potentials given, as if from a reservoir, and the interface energy includes what that gained; had the two crystals been their only source, with pure elements left over, the same cells would give 2.24 J/m², or less if those elements reacted in turn", "the valence edge is the highest level on the k-mesh, without spin–orbit coupling, so the gap and the hole barrier may be a little over this method's converged values"]}, "run_times": ["structure search with the learned potential PET-MAD (242 atoms): 1,196 s on 16 vCPUs (AMD EPYC).", "r²SCAN relaxation (242 atoms): 717 s on 16 vCPUs (AMD EPYC).", "r²SCAN single point (242 atoms): 693 s on 60 vCPUs (Intel Xeon)."]}